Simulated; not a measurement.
{"formula": "VW3Cr2B4", "space_group": "Amm2", "property": "Bader charges", "method": {"name": "r²SCAN, with Bader's analysis of the density", "program": "our DFT code", "known_error": "In our tests on over 100 crystals, our DFT code's and VASP's mean charges of an element differed by 0.01 e in the median, and by about 0.3 e at most, in perchlorates, where our DFT code's match a calculation with all the electrons."}, "notes": ["A Bader charge is not an oxidation state: in a salt it's usually smaller, and in an alloy it also counts how the atoms share the space.", "Our own script averages the atoms' charges, and gives any maximum of the density on a bond between two like atoms of a non-metal or metalloid to those atoms.", "Electrons between the atoms, as in an electride, count as an atom's unless the density has a maximum there.", "The values leave out spin–orbit coupling."], "structure": {"cell": {"a": 3.102, "b": 8.127, "c": 8.148}, "sites": [["V", "2a", 0, 0, 0], ["W", "2a", 0, 0, 0.353], ["W", "4d", 0, 0.1777, 0.6783], ["Cr", "4e", 0.5, 0.2474, 0.9278], ["B", "2b", 0.5, 0, 0.5622], ["B", "2b", 0.5, 0, 0.7973], ["B", "4e", 0.5, 0.1123, 0.1721]], "relaxed_in": "r²SCAN", "starting_structure": "a calculated one, made by putting other elements into a structure from the Materials Project or the Crystallography Open Database and relaxing it with the learned potential PET-OMat"}, "values": {"mean_charges_e": {"V": 1.17, "W": 0.73, "Cr": 0.52, "B": -1.1}, "mean_basin_volumes_Å3": {"V": 8.7, "W": 13.0, "Cr": 9.7, "B": 8.9}}, "ground_state": {"method": "r²SCAN", "program": "our DFT code", "energy_above_hull_meV_per_atom": 0, "magnetic_order": "none"}, "run_times": {"this_property": ["Our DFT code, r²SCAN single point with Bader charges (10 atoms, 792 k-points): 54 s on 4 vCPUs (AMD EPYC)."]}}